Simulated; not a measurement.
{"step": "H2O* + O* → 2 OH*", "face": "CsCl-type RuSi(110)", "about": "Part of a network of reactions for the thermal atomic layer deposition of RuSi on itself. The slab was cut from the crystal at rev-vdW-DF2's lattice (a = 2.931 Å), and is 6.3 Å thick, with its lowest 50% of atoms held and Ru and Si outermost. In rev-vdW-DF2 it had the lowest surface energy of 8 endings of 5 low-index faces that aren't polar, each in its smallest cell, at chemical potentials midway between those of the film's equilibria with its two neighbouring solids. In rev-vdW-DF2's tests of this slab with Cl, CO and an adatom, a finer k-mesh than the energies' moved an energy of adsorption by up to 0.03 eV (1.5%), a wider cell (where the site was the same) by 0.02 eV (1.1%), and more held layers by 0.04 eV (2.2%), where the percentages are of those energies' mean size. The film is taken to be this form of the crystal, though it may grow in another, or be amorphous.", "method": "Plane-wave PAW DFT in our DFT code. rev-vdW-DF2 made the structures and vibrations, from starts that learned potentials proposed, and r²SCAN+rVV10, optB88-vdW and RPBE are single points on those structures. optB88-vdW is close kin to rev-vdW-DF2, so their agreement shows little, and RPBE has no dispersion, so it binds large fragments too weakly. A star marks what is adsorbed. Each fragment is alone in its cell on a clean face, where a film that grows is crowded and rough. Energies are electronic, with no zero-point energy unless they say so. The slab is Ru32Si32, with its lowest 32 atoms held, in a cell of 0.97 nm² by 22.5 Å, with a dipole correction. Its k-mesh is 2×2 shifted for structures and 3×3 for energies, which are extrapolated from a Gaussian smearing of 0.2 eV. Each energy had a search for lower electronic states. rev-vdW-DF2's also tested for a magnet, and the other methods have spin only where it found one. Wavenumbers are with the slab held still, so by the reduced mass the stretch of a bond to one of its atoms is too low, by up to about half where that atom is much the lighter. Reactants and products are each at their lowest found, and apart, from runs that aren't among those timed here. Atoms count as bonded within 1.22 times the sum of their covalent radii plus 0.1 Å, and hollows of different stacking aren't told apart.", "search": "The learned potential PET-MAD began 18 scans and 40 guesses with the bonds half made, and refined the lowest, which it also tried at 24 other places. Another learned potential climbed from 32 copies of the lowest tops. DFT tried 1 of the lowest paths, and a lower one may exist. Moves between sites and conformers are taken to be faster than the step. One calculator jumped between all these structures, which is the likely cause of any warning on its trajectory's energy.", "known_errors": ["Against 15 barriers of small molecules on Ru, Rh, Ir and NiAl, derived from measurements (three are those of functionals that match molecular beams, one of them RPBE), the mean absolute error was 0.41 eV (46% of the mean size) in rev-vdW-DF2, 0.50 (55%) in r²SCAN+rVV10, 0.35 (39%) in optB88-vdW and 0.16 (18%) in RPBE. On average rev-vdW-DF2 put the 7 from the gas 0.56 eV (77%) too low, the 5 splittings on the surface 0.29 eV (31%) too low and the 3 recombinations 0.28 eV (22%) too high. In rev-vdW-DF2, 29 differences between them of over 0.2 eV (0.87 on average) were 58% off, and 86% had the right sign. So rev-vdW-DF2 missed our pass mark (0.2 eV and 25%, with differences under 50% off and 85% right in sign). RPBE met it. Trends between faces are barely tested. No measured case had a halogen, a precursor or a large ligand, or was on Mo or a silicide.", "A random 162 steps were searched again on PET-MAD alone, about three times as hard and from another seed. In rev-vdW-DF2 its top was over 0.1 eV lower (about 14% of a typical barrier) in 24, and that much higher in 11. Only 10 of the lower ones were converged saddles that lead to the products, and those were at most 0.5 eV lower.", "As a test of the program alone, VASP made r²SCAN+rVV10 single points on the same structures for 1099 steps of smaller fragments without spin. Its barriers differed from our DFT code's by a mean 0.004 eV (0.6% of their mean size), and by at most 0.03."], "outcome": "The top is a saddle that was converged on DFT's forces, with a negative curvature along its mode. DFT relaxations from its two sides gave the structures before and after it. Those could stop at 0.05 eV/Å, so either may be a shelf and no true minimum.", "top_above_the_reactants_eV": {"rev-vdW-DF2": 0.3, "r²SCAN+rVV10": 0.4, "optB88-vdW": 0.27, "RPBE": 0.35, "range": "0.13 eV, 39% of their mean size (0.13 eV without RPBE)"}, "reaction_energy_eV": {"rev-vdW-DF2": -0.14, "r²SCAN+rVV10": 0.05, "optB88-vdW": -0.41, "RPBE": -0.48, "range": "0.53 eV, 196% of their mean size (0.46 eV without RPBE)", "signs": "differ"}, "rates": {"about": "By transition-state theory, at kT/h over the highest in free energy of the top and the two sides, with no tunnelling, diffusion or count of equivalent paths. Where two fragments meet, a constant is per site, and is to be multiplied by both coverages. The adsorbate's atoms vibrate harmonically on a rigid slab, with imaginary modes and those under 50 cm⁻¹ raised to that, which understates the entropy of what is loosely bound.", "°C": [200, 300, 400], "forward": {"rev-vdW-DF2_zero_point_change_to_the_top_eV": -0.09, "rev-vdW-DF2_prefactor_over_the_top_at_300_°C_per_s": "2.6e+11", "log10_rate_constant_per_s": {"rev-vdW-DF2": [9.2, 9.5, 9.8], "r²SCAN+rVV10": [8.1, 8.6, 9.0], "optB88-vdW": [9.5, 9.8, 10.0], "RPBE": [8.7, 9.1, 9.4], "range": [1.4, 1.2, 1.0], "range_without_RPBE": [1.4, 1.2, 1.0]}}, "backward": {"rev-vdW-DF2_zero_point_change_to_the_top_eV": -0.06, "rev-vdW-DF2_prefactor_over_the_top_at_300_°C_per_s": "2.9e+11", "log10_rate_constant_per_s": {"rev-vdW-DF2": [7.5, 8.1, 8.6], "r²SCAN+rVV10": [8.4, 8.9, 9.2], "optB88-vdW": [4.9, 6.0, 6.7], "RPBE": [3.3, 4.7, 5.7], "range": [5.1, 4.2, 3.5], "range_without_RPBE": [3.5, 2.9, 2.5]}}}, "in_rev-vdW-DF2": {"apart": {"H2O*": "O to 1 Ru", "O*": "O to 2 Ru and 1 Si", "OH*": "O to 1 Si"}, "along_the_path": {"before": {"eV_against_the_top_on_the_structures_mesh": -0.18, "parting_O1–H2_Å": 0.98, "forming_H2–O4_Å": 2.06, "bonded": "O to 2 Ru and 1 Si"}, "top": {"eV_against_the_top_on_the_structures_mesh": 0.0, "parting_O1–H2_Å": 1.18, "forming_H2–O4_Å": 1.29, "bonded": "O to 1 Si; O to 1 Ru and 1 Si"}, "after": {"eV_against_the_top_on_the_structures_mesh": -0.31, "parting_O1–H2_Å": 1.75, "forming_H2–O4_Å": 1.0, "bonded": "O to 1 Si; O to 1 Ru and 1 Si"}}, "at_the_top": {"bonds_to_the_slab_Å": {"O1–Si(s)": [1.89], "O4–Si(s)": [1.7], "O4–Ru(s)": [2.25]}, "own_bonds_Å": {"O1–H2": 1.18, "O1–H3": 0.98}, "bader_charge_e": -1.48, "bader_charges_e": {"O1": -1.29, "H2": 0.61, "H3": 0.57, "O4": -1.38}, "work_function_eV": {"clean": 5.14, "with_it": 4.81}, "d_band_centre_of_the_bonded_atoms_when_clean_eV": -1.33, "largest_move_of_a_slab_atom_Å": 0.31, "wavenumbers_cm-1": "727i 150 190 288 434 523 564 744 804 1319 1510 3589", "structure_Å": "O1 0.00 0.00 2.10; H2 0.35 1.10 1.90; H3 0.72 -0.49 2.55; O4 0.67 2.17 1.25; Si(s) -0.20 -0.56 0.31; Si(s) 1.72 1.72 0.00; Ru(s) -1.08 1.97 -0.16"}}, "run_times": ["a search for a fragment's poses with the learned potential PET-MAD (67 atoms): 131 s on 16 vCPUs (AMD EPYC).", "a search for a step's saddles with the learned potential PET-MAD (68 atoms): 1,131 s on 16 vCPUs (AMD EPYC).", "rev-vdW-DF2 search for a saddle and its ends in our DFT code, with the learned potential PET-MAD choosing the steps (68 atoms): 199 s on 16 vCPUs (AMD EPYC).", "rev-vdW-DF2 relaxation of a slab in our DFT code (64 atoms): 22 s on 16 vCPUs (AMD EPYC).", "rev-vdW-DF2 single point on a slab in our DFT code, with a search for lower electronic states, 3 runs (64 to 68 atoms): 13 to 193 s each on 16 vCPUs (AMD EPYC).", "r²SCAN+rVV10 single point on a slab in our DFT code, with a search for lower electronic states, 2 runs (64 to 68 atoms): 57 to 108 s each on 16 vCPUs (AMD EPYC).", "optB88-vdW single point on a slab in our DFT code, with a search for lower electronic states, 2 runs (64 to 68 atoms): 25 to 36 s each on 16 vCPUs (AMD EPYC).", "RPBE single point on a slab in our DFT code, with a search for lower electronic states, 2 runs (64 to 68 atoms): 15 to 32 s each on 16 vCPUs (AMD EPYC).", "searches for saddles and their ends with a learned potential, and not DFT (68 atoms): 19 s on one shared H100.", "rev-vdW-DF2 force constants of an adsorbate by finite differences in our DFT code (68 atoms): 302 s on 16 vCPUs (AMD EPYC)."]}